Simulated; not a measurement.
{"formula": "TaCo4Al5", "space_group": "P4/mmm", "property": "plasma frequency and Fermi velocity", "method": {"name": "r²SCAN", "program": "The DFT code and BoltzTraP2 26.3.1", "known_error": "In our tests on 28 metals, its plasma frequencies missed the measured ones by 13% in the median and were mostly too high, most of all in the magnets Fe and FeSn, at 1.7 and 2.6 times the measured."}, "notes": ["BoltzTraP2 interpolated the bands from 2608 irreducible k-points. The sums over the Fermi surface are at 300 K, without spin–orbit coupling, averaged over magnetic domains. The plasma frequency is Drude's, unscreened. All electrons are taken to have one mean free path λ, which isn't calculated. Correlations that make electrons heavier are left out.", "These are the figures of the magnetic order that is given, and can change much with that order.", "The remaining notes are on the crystal's structure and ground state.", "r²SCAN puts the magnetic metals Cr, Fe and Co too low in energy beside many of their compounds, so one that has been made can seem unstable, most of all where that element is among its competing phases.", "r²SCAN can give a metal moments that are too large, or that the real one lacks, and can choose the wrong order."], "caution": "The crystal's structure or ground state is in some doubt; see the notes after the results.", "values": {"plasma_frequency_eV": 3.34, "rms_fermi_velocity_1e5_m_per_s": 4.16, "resistivity_times_mean_free_path_1e-16_ohm_m2": 20.0, "lowest_plasma_frequency_eV": 3.2, "highest_plasma_frequency_eV": 3.41, "resistivity_times_mean_free_path_along_best_axis_1e-16_ohm_m2": 19.3, "resistivity_times_mean_free_path_along_worst_axis_1e-16_ohm_m2": 20.4}, "structure": {"cell": {"a": 2.838, "c": 15.374}, "sites": [["Ta", "1a", 0, 0, 0], ["Co", "2g", 0, 0, 0.2228], ["Co", "2g", 0, 0, 0.4079], ["Al", "1d", 0.5, 0.5, 0.5], ["Al", "2h", 0.5, 0.5, 0.1325], ["Al", "2h", 0.5, 0.5, 0.3158]], "relaxed_in": "r²SCAN", "starting_structure": "a calculated one from the Alexandria database"}, "ground_state": {"method": "r²SCAN", "program": "dft", "energy_above_hull_meV_per_atom": 21, "magnetic_order": "antiferromagnetic"}, "notes_on_the_results": {"notes": ["The plasma frequency is 3.41 eV in the ab plane and 3.20 along c, with a root mean square of 3.34. On their own k-mesh, these sums have 0.31 states per eV and atom at the Fermi level.", "The resistivity times λ is 20.4 × 10⁻¹⁶ Ω m² in the ab plane and 19.3 along c, with a harmonic mean of 20.0.", "The remaining notes are on the crystal's structure and ground state.", "In its magnetic order, a distortion strains the crystal by up to 0.7%, which is averaged out in the structure that is given."]}, "run_times": {"this_property": ["r²SCAN single point with band energies, 17 runs (20 atoms, 392 k-points, spin-polarised): from 40 s (bands at 373 k-points) to 2.1 min (bands at 320 k-points) on 16 vCPUs, summing to 19 min.", "BoltzTraP2, band interpolation and Boltzmann transport, 5 runs (20 atoms, 20 bands): from 6 s (179 irreducible k-points) to 44 s (2,608 irreducible k-points) on 4 vCPUs (Intel Xeon), summing to 76 s.", "Together these used 5.1 vCPU-hours."]}}